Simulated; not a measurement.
{"material": "Ga on F-terminated diamond(001)", "family": "contacts to diamond", "design": {"semiconductor": "diamond", "face": "(001)", "contact": "Ga", "termination": "F"}, "name": "Ga on F-terminated diamond(001)", "semiconductor": "diamond", "semiconductor_face": "(001)", "contact": "Ga", "contact_structure": "α-gallium", "contact_space_group": "Cmce", "spin": "none, so any magnetic order is left out", "terminating_element": "F", "segregated_element": null, "method": "Periodic cells of alternating semiconductor and contact, each with two interfaces and its own orientation of the contact, which takes the strain. The learned potential PET-MAD chose each cell's endings and arrangement. Our DFT code then relaxed all but the semiconductor's middle in r²SCAN (PAW, 480 eV). The shape in which the cell was searched couldn't hold the diamond's dimers in straight rows, so after its relaxation it was doubled, its dimers were aligned, and the potential and then r²SCAN relaxed it again, on the same k-points. A barrier joins r²SCAN's Fermi level to the bulk's HSE06 band edges through the electrostatic potential in that middle, with spin–orbit coupling in the valence edge. It and the interface energy are means of the cell's two interfaces. The interface energy is against the bulk semiconductor and the strained contact, whose strain energy is the learned potential's, at the chemical potentials given, which are in the middle of any range that is left free, and against the pure element for any added atoms. That with no reservoir has each cell at the potentials that favour it least, of those that the two crystals allow. A relaxation has settled once its forces are under 0.12 eV/Å and the next step promises under 0.03 eV, or once they are under 0.35 eV/Å and two steps have gained under 0.03 eV.", "check_against_measurements": {"summary": "This method failed its comparison with measurements on such contacts. Against published hole barriers of 38 contacts on bare or terminated diamond, it was 0.62 eV off (root mean square), and 0.31 eV too high on average. The difference between two contacts or terminations was 0.66 eV off, which ties with the 0.67 eV of predicting none. Compounds and interface energies are unchecked. That comparison came before terminated faces were made to keep their order, and a rerun of most of those cases was no better. The calculated gap is 5.30 eV, against a measured 5.47 (as quoted by Baumann and Nemanich, Journal of Applied Physics 83, 2072, 1998). So these values are this method's, and aren't known to be a real contact's.", "properties": {}}, "notes": ["with one cell, the barrier is that of the arrangement found, and another search could give a different one", "the interface energy includes the added atoms' binding, against their own gas or crystal, so it can be negative", "every interface is clean and at 0 K; the search lets the outer 3 to 4 Å of each crystal mix, which for a reactive metal can take up most or all of the contact, as that may be only 11 Å thick", "the search is short and can miss the lowest arrangement, and the barriers have no image lowering or band bending", "the k-mesh is shifted to leave out the zone's centre, so states at a band's very edge aren't sampled; a negative barrier means that the Fermi level lies in the band, and its size is rough", "VASP supplied the band edges' small steps from the k-mesh to the true extrema, and the spin–orbit shift", "each face has one terminating atom for each of its outer atoms, and the search favoured arrangements that keep that layer on it under the contact"], "caution": "Some of these results are doubtful; see the notes after them.", "electron_barrier_eV": 1.24, "hole_barrier_eV": 4.06, "hse06_band_gap_eV": 5.3, "interface_energy_J_per_m2": -3.35, "interface_energy_with_no_reservoir_J_per_m2": -3.35, "values_are": "means over the cells", "cells_without_a_result": 0, "barrier_standard_error_eV": 0.23, "barrier_standard_error_is": "from the 0.23 eV by which such a contact's cells usually scatter", "chemical_potentials_against_the_elements_eV": {"C": 0.0, "Ga": 0.0}, "cells": [{"contact_face": "(001)", "contact_strains_percent": [6.3, -6.3], "area_angstrom2": 101.4, "formula": "C288F32Ga68", "electron_barrier_eV": 1.24, "hole_barrier_eV": 4.06, "interface_energy_J_per_m2": -3.35, "k_mesh": [4, 2, 1], "largest_force_eV_per_angstrom": 0.457, "relaxation_settled": false, "thickest_mixed_layer_angstrom": 0.0, "contact_atoms": 68, "contact_atoms_over_3.6_angstrom_from_the_semiconductors": 68, "structure_from_the_learned_potential": {"lattice_angstrom": [[-5.035, 5.035, 0.0], [-5.035, -15.106, 0.0], [-0.683, 3.99, 33.83]], "species": ["Ga", "Ga", "Ga", "Ga", "Ga", "Ga", "Ga", "Ga", "F", "F", "F", "F", "F", "F", "F", "F", "C", "C", "C", "C", "C", "C", "C", "C", "C", "C", "C", "C", "C", "C", "C", "C", "C", "C", "C", "C", "C", "C", "C", "C", "C", "C", "C", "C", "C", "C", "C", "C", "C", "C", "C", "C", "C", "C", "C", "C", "C", "C", "C", "C", "C", "C", "C", "C", "C", "C", "C", "C", "C", "C", "C", "C", "C", "C", "C", "C", "C", "C", "C", "C", "C", "C", "C", "C", "C", "C", "C", "C", "C", "C", "C", "C", "C", "C", "C", "C", "C", "C", "C", "C", "C", "C", "C", "C", "C", "C", "C", "C", "C", "C", "C", "C", "C", "C", "C", "C", "C", "C", "C", "C", "C", "C", "C", "C", "C", "C", "C", "C", "C", "C", "C", "C", "C", "C", "C", "C", "C", "C", "C", "C", "C", "C", "C", "C", "C", "C", "C", "C", "C", "C", "C", "C", "C", "C", "C", "C", "C", "C", "C", "C", "F", "F", "F", "F", "F", "F", "F", "F", "Ga", "Ga", "Ga", "Ga", "Ga", "Ga", "Ga", "Ga", "Ga", "Ga", "Ga", "Ga", "Ga", "Ga", "Ga", "Ga", "Ga", "Ga", "Ga", "Ga", "Ga", "Ga", "Ga", "Ga", "Ga", "Ga", "Ga", "Ga", "Ga", "Ga", "Ga", "Ga", "Ga", "Ga", "F", "F", "F", "F", "F", "F", "F", "F", "C", "C", "C", "C", "C", "C", "C", "C", "C", "C", "C", "C", "C", "C", "C", "C", "C", "C", "C", "C", "C", "C", "C", "C", "C", "C", "C", "C", "C", "C", "C", "C", "C", "C", "C", "C", "C", "C", "C", "C", "C", "C", "C", "C", "C", "C", "C", "C", "C", "C", "C", "C", "C", "C", "C", "C", "C", "C", "C", "C", "C", "C", "C", "C", "C", "C", "C", "C", "C", "C", "C", "C", "C", "C", "C", "C", "C", "C", "C", "C", "C", "C", "C", "C", "C", "C", "C", "C", "C", "C", "C", "C", "C", "C", "C", "C", "C", "C", "C", "C", "C", "C", "C", "C", "C", "C", "C", "C", "C", "C", "C", "C", "C", "C", "C", "C", "C", "C", "C", "C", "C", "C", "C", "C", "C", "C", "C", "C", "C", "C", "C", "C", "C", "C", "C", "C", "C", "C", "C", "C", "C", "C", "C", "C", "F", "F", "F", "F", "F", "F", "F", "F", "Ga", "Ga", "Ga", "Ga", "Ga", "Ga", "Ga", "Ga", "Ga", "Ga", "Ga", "Ga", "Ga", "Ga", "Ga", "Ga", "Ga", "Ga", "Ga", "Ga", "Ga", "Ga", "Ga", "Ga", "Ga", "Ga"], "cartesian_positions_angstrom": [[-4.753, 4.54, -13.122], [-3.519, -3.491, -12.092], [-3.987, -0.865, -11.926], [-5.902, 1.225, -12.068], [-2.26, 0.951, -11.727], [-4.028, 2.773, -11.323], [-2.407, -5.867, -11.315], [-5.675, -2.509, -10.706], [-2.492, 0.005, -8.314], [-5.041, 0.007, -8.322], [-2.528, -2.514, -8.322], [-2.51, 2.525, -8.316], [-5.056, 2.527, -8.307], [-2.495, -5.028, -8.327], [-5.061, -2.51, -8.322], [-0.012, 0.001, -8.307], [-2.966, 0.002, -7.038], [-4.583, 0.005, -7.042], [-2.971, -2.522, -7.039], [-4.587, 2.525, -7.032], [-4.576, -5.034, -7.035], [-2.962, -5.036, -7.045], [-8.004, -2.515, -7.034], [-4.582, -2.518, -7.028], [-4.952, 1.265, -6.241], [-2.599, -6.29, -6.242], [-2.598, 1.264, -6.241], [-2.602, -1.262, -6.245], [-4.955, -1.258, -6.246], [-2.595, -3.778, -6.244], [-4.954, 3.783, -6.235], [-4.954, -3.774, -6.242], [-6.294, 1.255, -5.421], [-1.26, 1.257, -5.418], [-3.777, -1.26, -5.26], [-1.262, -1.255, -5.424], [-3.772, -3.775, -5.261], [-3.775, 1.262, -5.259], [-6.294, -1.258, -5.42], [-3.776, 3.778, -5.256], [-1.259, -2.515, -4.492], [-3.776, -5.035, -4.406], [-3.776, 0.001, -4.407], [-6.294, -2.52, -4.491], [-1.259, 0.0, -4.495], [-3.776, -2.518, -4.406], [-3.777, 2.52, -4.404], [-6.294, -0.001, -4.495], [-2.518, -5.036, -3.561], [-2.518, -2.518, -3.561], [-2.518, 0.0, -3.561], [-5.036, -2.518, -3.561], [-5.036, 0.0, -3.561], [-5.036, 2.518, -3.561], [-2.518, -7.553, -3.561], [-5.036, -5.036, -3.561], [-2.518, -3.777, -2.67], [-2.518, -1.259, -2.67], [-2.518, 1.259, -2.67], [-5.036, -1.259, -2.67], [-5.036, 1.259, -2.67], [-5.036, 3.777, -2.67], [-2.518, -6.294, -2.67], [-5.036, -3.777, -2.67], [-6.294, -1.259, -1.78], [-6.294, 1.259, -1.78], [-1.259, -1.259, -1.78], [-3.777, -3.777, -1.78], [-3.777, -1.259, -1.78], [-3.777, 1.259, -1.78], [-6.294, -3.777, -1.78], [-1.259, 1.259, -1.78], [-6.294, 0.0, -0.89], [-1.259, -2.518, -0.89], [-1.259, 0.0, -0.89], [-3.777, -2.518, -0.89], [-3.777, 0.0, -0.89], [-3.777, 2.518, -0.89], [-6.294, -2.518, -0.89], [-3.777, -5.036, -0.89], [-5.036, -2.518, 0.0], [-5.036, 0.0, 0.0], [-5.036, 2.518, 0.0], [-2.518, -5.036, 0.0], [-2.518, -2.518, 0.0], [-2.518, 0.0, 0.0], [-5.036, -5.036, 0.0], [-2.518, -7.553, 0.0], [-5.036, -1.259, 0.89], [-5.036, 1.259, 0.89], [-5.036, 3.777, 0.89], [-2.518, -3.777, 0.89], [-2.518, -1.259, 0.89], [-2.518, 1.259, 0.89], [-5.036, -3.777, 0.89], [-2.518, -6.294, 0.89], [-3.777, -3.777, 1.78], [-3.777, -1.259, 1.78], [-3.777, 1.259, 1.78], [-6.294, -1.259, 1.78], [-6.294, 1.259, 1.78], [-1.259, -1.259, 1.78], [-1.259, 1.259, 1.78], [-6.294, -3.777, 1.78], [-3.777, -2.518, 2.67], [-3.777, 0.0, 2.67], [-3.777, 2.518, 2.67], [-6.294, 0.0, 2.67], [-1.259, -2.518, 2.67], [-1.259, 0.0, 2.67], [-3.777, -5.036, 2.67], [-6.294, -2.518, 2.67], [-2.518, -5.036, 3.561], [-2.518, -2.518, 3.561], [-2.518, 0.0, 3.561], [-5.036, -2.518, 3.561], [-5.036, 0.0, 3.561], [-5.036, 2.518, 3.561], [-2.518, -7.553, 3.561], [-5.036, -5.036, 3.561], [-5.045, 3.776, 4.444], [-2.512, 1.259, 4.448], [-5.044, 1.259, 4.449], [-2.51, -6.294, 4.443], [-5.045, -1.259, 4.442], [-2.508, -1.259, 4.444], [-5.044, -3.776, 4.448], [-2.512, -3.776, 4.448], [-3.778, -6.294, 5.29], [-3.78, 3.776, 5.292], [-3.778, -1.258, 5.29], [-6.296, 1.257, 5.388], [-3.777, -3.775, 5.284], [-6.295, -1.258, 5.383], [-3.778, 1.258, 5.286], [-1.258, -1.26, 5.386], [-3.78, -2.515, 6.141], [-3.778, -5.035, 6.139], [-6.296, -2.517, 6.312], [-1.262, 0.0, 6.312], [-6.296, -0.0, 6.314], [-3.779, 2.517, 6.143], [-3.779, -0.001, 6.143], [-1.263, -2.52, 6.314], [-2.604, -2.518, 7.13], [-4.956, -5.036, 7.125], [-4.957, -2.519, 7.128], [-2.602, 0.002, 7.128], [-4.956, 0.0, 7.132], [0.078, -0.006, 7.128], [-4.959, 2.519, 7.131], [-2.601, -5.038, 7.127], [-2.97, 1.26, 7.921], [-8.008, -1.261, 7.921], [-4.585, -1.26, 7.919], [-4.585, -3.778, 7.919], [-2.978, -1.258, 7.922], [-4.583, 1.26, 7.931], [-2.973, -3.78, 7.92], [0.448, -1.262, 7.925], [-2.494, 1.267, 9.206], [-5.062, -1.257, 9.205], [-2.504, -6.289, 9.205], [-2.5, -3.782, 9.199], [-2.524, -1.258, 9.208], [-5.054, -3.78, 9.2], [-5.028, 1.26, 9.215], [-5.055, 3.773, 9.212], [-3.554, -3.899, 11.928], [0.022, -0.289, 11.959], [-5.051, -1.928, 11.933], [-1.994, 1.154, 11.898], [-1.353, -2.532, 12.601], [-1.706, -5.345, 13.081], [-3.625, 2.825, 13.061], [-3.316, -0.581, 13.436], [-0.882, 0.562, 14.495], [-0.125, -3.83, 14.656], [-4.465, -3.031, 14.497], [-2.678, 2.03, 15.459], [-1.852, -1.991, 15.26], [-0.938, -6.309, 15.535], [-0.218, -0.406, 16.81], [-4.479, 0.521, 17.051], [-3.446, -3.739, 16.763], [-3.508, 3.089, 17.683], [-2.816, -1.256, 17.575], [-2.03, -5.494, 17.835], [-1.451, 0.551, 18.931], [-0.047, -3.469, 19.298], [-4.484, -2.732, 19.055], [-2.678, 2.397, 20.185], [-1.783, -1.83, 20.018], [-0.825, -5.88, 20.088], [-7.243, -3.043, -13.138], [-6.083, -11.032, -12.039], [-6.554, -8.41, -11.904], [-8.451, -6.278, -12.074], [-4.759, -6.644, -11.749], [-6.516, -4.81, -11.316], [-4.936, -13.391, -11.331], [-8.253, -10.044, -10.637], [-5.044, -7.547, -8.316], [-7.553, -7.545, -8.318], [-5.046, -10.074, -8.322], [-5.039, -5.032, -8.313], [-7.52, -5.04, -8.313], [-5.049, -12.592, -8.322], [-7.503, -10.065, -8.312], [-2.515, -7.551, -8.317], [-4.582, -7.551, -7.036], [-8.009, -7.551, -7.035], [-4.582, -10.073, -7.042], [-7.999, -5.037, -7.039], [-8.006, -12.583, -7.036], [-4.588, -12.59, -7.041], [-9.615, -10.066, -7.027], [-8.003, -10.065, -7.023], [-7.634, -6.293, -6.238], [-4.957, -13.843, -6.236], [-4.953, -6.294, -6.239], [-4.956, -8.813, -6.245], [-7.635, -8.809, -6.238], [-4.954, -11.332, -6.242], [-7.636, -3.776, -6.242], [-7.632, -11.324, -6.24], [-8.812, -6.294, -5.259], [-3.775, -6.296, -5.259], [-6.293, -8.816, -5.422], [-3.779, -8.809, -5.262], [-6.293, -11.327, -5.421], [-6.292, -6.293, -5.42], [-8.814, -8.808, -5.257], [-6.294, -3.781, -5.423], [-3.778, -10.069, -4.408], [-6.293, -12.587, -4.49], [-6.293, -7.556, -4.491], [-8.814, -10.068, -4.404], [-3.778, -7.554, -4.406], [-6.295, -10.071, -4.495], [-6.294, -5.036, -4.496], [-8.813, -7.551, -4.405], [-5.035, -12.589, -3.561], [-5.035, -10.071, -3.561], [-5.035, -7.553, -3.561], [-7.553, -10.071, -3.561], [-7.553, -7.553, -3.561], [-7.553, -5.036, -3.561], [-5.035, -15.106, -3.561], [-7.553, -12.589, -3.561], [-5.035, -11.33, -2.67], [-5.035, -8.812, -2.67], [-5.035, -6.294, -2.67], [-7.553, -8.812, -2.67], [-7.553, -6.294, -2.67], [-7.553, -3.777, -2.67], [-5.035, -13.848, -2.67], [-7.553, -11.33, -2.67], [-8.812, -8.812, -1.78], [-8.812, -6.294, -1.78], [-3.777, -8.812, -1.78], [-6.294, -11.33, -1.78], [-6.294, -8.812, -1.78], [-6.294, -6.294, -1.78], [-8.812, -11.33, -1.78], [-3.777, -6.294, -1.78], [-8.812, -7.553, -0.89], [-3.777, -10.071, -0.89], [-3.777, -7.553, -0.89], [-6.294, -10.071, -0.89], [-6.294, -7.553, -0.89], [-6.294, -5.036, -0.89], [-8.812, -10.071, -0.89], [-6.294, -12.589, -0.89], [-7.553, -10.071, 0.0], [-7.553, -7.553, 0.0], [-7.553, -5.036, 0.0], [-5.035, -12.589, 0.0], [-5.035, -10.071, 0.0], [-5.035, -7.553, 0.0], [-7.553, -12.589, 0.0], [-5.035, -15.106, 0.0], [-7.553, -8.812, 0.89], [-7.553, -6.294, 0.89], [-7.553, -3.777, 0.89], [-5.035, -11.33, 0.89], [-5.035, -8.812, 0.89], [-5.035, -6.294, 0.89], [-7.553, -11.33, 0.89], [-5.035, -13.848, 0.89], [-6.294, -11.33, 1.78], [-6.294, -8.812, 1.78], [-6.294, -6.294, 1.78], [-8.812, -8.812, 1.78], [-8.812, -6.294, 1.78], [-3.777, -8.812, 1.78], [-3.777, -6.294, 1.78], [-8.812, -11.33, 1.78], [-6.294, -10.071, 2.67], [-6.294, -7.553, 2.67], [-6.294, -5.036, 2.67], [-8.812, -7.553, 2.67], [-3.777, -10.071, 2.67], [-3.777, -7.553, 2.67], [-6.294, -12.589, 2.67], [-8.812, -10.071, 2.67], [-5.035, -12.589, 3.561], [-5.035, -10.071, 3.561], [-5.035, -7.553, 3.561], [-7.553, -10.071, 3.561], [-7.553, -7.553, 3.561], [-7.553, -5.036, 3.561], [-5.035, -15.106, 3.561], [-7.553, -12.589, 3.561], [-7.547, -3.777, 4.449], [-5.045, -6.294, 4.443], [-7.545, -6.295, 4.443], [-5.043, -13.848, 4.448], [-7.546, -8.812, 4.447], [-5.042, -8.812, 4.449], [-7.548, -11.33, 4.443], [-5.044, -11.33, 4.443], [-6.295, -13.848, 5.387], [-6.295, -3.775, 5.388], [-6.295, -8.813, 5.387], [-8.812, -6.294, 5.291], [-6.295, -11.33, 5.382], [-8.812, -8.813, 5.285], [-6.295, -6.294, 5.384], [-3.777, -8.811, 5.288], [-6.294, -10.071, 6.312], [-6.294, -12.589, 6.31], [-8.814, -10.071, 6.141], [-3.777, -7.551, 6.143], [-8.812, -7.552, 6.141], [-6.297, -5.034, 6.311], [-6.295, -7.555, 6.311], [-3.778, -10.071, 6.142], [-4.955, -10.067, 7.13], [-7.635, -12.59, 7.124], [-7.635, -10.072, 7.125], [-4.956, -7.554, 7.129], [-7.634, -7.55, 7.128], [-2.6, -7.555, 7.131], [-7.636, -5.032, 7.13], [-4.954, -12.589, 7.128], [-4.58, -6.295, 7.914], [-9.615, -8.816, 7.916], [-8.005, -8.812, 7.915], [-8.017, -11.333, 7.911], [-4.582, -8.81, 7.932], [-8.007, -6.292, 7.925], [-4.581, -11.328, 7.916], [-2.969, -8.812, 7.931], [-5.05, -6.29, 9.205], [-7.531, -8.81, 9.2], [-5.029, -13.845, 9.203], [-5.05, -11.324, 9.198], [-5.036, -8.809, 9.216], [-7.557, -11.334, 9.198], [-7.544, -6.293, 9.206], [-7.532, -3.774, 9.213], [-6.104, -11.464, 11.992], [-2.506, -7.877, 11.95], [-7.56, -9.457, 11.914], [-4.476, -6.381, 11.893], [-3.872, -10.102, 12.618], [-4.213, -12.888, 13.096], [-6.122, -4.735, 13.059], [-5.82, -8.126, 13.427], [-3.395, -7.0, 14.496], [-2.624, -11.372, 14.675], [-6.988, -10.576, 14.508], [-5.183, -5.525, 15.472], [-4.371, -9.543, 15.271], [-3.454, -13.849, 15.538], [-2.737, -7.964, 16.822], [-7.004, -7.026, 17.08], [-5.976, -11.292, 16.773], [-6.019, -4.467, 17.697], [-5.343, -8.813, 17.583], [-4.554, -13.044, 17.835], [-3.998, -6.978, 18.919], [-2.567, -11.006, 19.332], [-7.027, -10.279, 19.062], [-5.205, -5.132, 20.217], [-4.312, -9.359, 20.024], [-3.359, -13.415, 20.091]]}, "structure_relaxed_in_r2scan": {"lattice_angstrom": [[-5.035, 5.035, 0.0], [-5.035, -15.106, 0.0], [-0.664, 3.878, 35.199]], "species": ["Ga", "Ga", "Ga", "Ga", "Ga", "Ga", "Ga", "Ga", "F", "F", "F", "F", "F", "F", "F", "F", "C", "C", "C", "C", "C", "C", "C", "C", "C", "C", "C", "C", "C", "C", "C", "C", "C", "C", "C", "C", "C", "C", "C", "C", "C", "C", "C", "C", "C", "C", "C", "C", "C", "C", "C", "C", "C", "C", "C", "C", "C", "C", "C", "C", "C", "C", "C", "C", "C", "C", "C", "C", "C", "C", "C", "C", "C", "C", "C", "C", "C", "C", "C", "C", "C", "C", "C", "C", "C", "C", "C", "C", "C", "C", "C", "C", "C", "C", "C", "C", "C", "C", "C", "C", "C", "C", "C", "C", "C", "C", "C", "C", "C", "C", "C", "C", "C", "C", "C", "C", "C", "C", "C", "C", "C", "C", "C", "C", "C", "C", "C", "C", "C", "C", "C", "C", "C", "C", "C", "C", "C", "C", "C", "C", "C", "C", "C", "C", "C", "C", "C", "C", "C", "C", "C", "C", "C", "C", "C", "C", "C", "C", "C", "C", "F", "F", "F", "F", "F", "F", "F", "F", "Ga", "Ga", "Ga", "Ga", "Ga", "Ga", "Ga", "Ga", "Ga", "Ga", "Ga", "Ga", "Ga", "Ga", "Ga", "Ga", "Ga", "Ga", "Ga", "Ga", "Ga", "Ga", "Ga", "Ga", "Ga", "Ga", "Ga", "Ga", "Ga", "Ga", "Ga", "Ga", "Ga", "Ga", "F", "F", "F", "F", "F", "F", "F", "F", "C", "C", "C", "C", "C", "C", "C", "C", "C", "C", "C", "C", "C", "C", "C", "C", "C", "C", "C", "C", "C", "C", "C", "C", "C", "C", "C", "C", "C", "C", "C", "C", "C", "C", "C", "C", "C", "C", "C", "C", "C", "C", "C", "C", "C", "C", "C", "C", "C", "C", "C", "C", "C", "C", "C", "C", "C", "C", "C", "C", "C", "C", "C", "C", "C", "C", "C", "C", "C", "C", "C", "C", "C", "C", "C", "C", "C", "C", "C", "C", "C", "C", "C", "C", "C", "C", "C", "C", "C", "C", "C", "C", "C", "C", "C", "C", "C", "C", "C", "C", "C", "C", "C", "C", "C", "C", "C", "C", "C", "C", "C", "C", "C", "C", "C", "C", "C", "C", "C", "C", "C", "C", "C", "C", "C", "C", "C", "C", "C", "C", "C", "C", "C", "C", "C", "C", "C", "C", "C", "C", "C", "C", "C", "C", "F", "F", "F", "F", "F", "F", "F", "F", "Ga", "Ga", "Ga", "Ga", "Ga", "Ga", "Ga", "Ga", "Ga", "Ga", "Ga", "Ga", "Ga", "Ga", "Ga", "Ga", "Ga", "Ga", "Ga", "Ga", "Ga", "Ga", "Ga", "Ga", "Ga", "Ga"], "cartesian_positions_angstrom": [[-4.708, 4.481, -13.808], [-3.594, -3.412, -12.986], [-4.091, -0.706, -12.682], [-6.084, 1.247, -12.894], [-2.183, 1.065, -12.623], [-4.156, 2.614, -12.014], [-2.337, -5.894, -11.925], [-5.61, -2.62, -11.477], [-2.506, 0.004, -8.3], [-5.053, 0.009, -8.323], [-2.518, -2.514, -8.306], [-2.51, 2.518, -8.315], [-5.034, 2.507, -8.31], [-2.486, -5.04, -8.321], [-5.059, -2.509, -8.318], [-0.002, 0.003, -8.308], [-2.964, 0.003, -7.039], [-4.591, 0.001, -7.056], [-2.971, -2.521, -7.043], [-4.586, 2.519, -7.041], [-4.583, -5.043, -7.038], [-2.96, -5.042, -7.061], [-8.001, -2.519, -7.048], [-4.594, -2.522, -7.052], [-4.957, 1.257, -6.24], [-2.599, -6.295, -6.241], [-2.593, 1.266, -6.239], [-2.596, -1.263, -6.24], [-4.962, -1.259, -6.246], [-2.6, -3.784, -6.245], [-4.961, 3.776, -6.233], [-4.959, -3.779, -6.242], [-6.298, 1.258, -5.433], [-1.256, 1.261, -5.426], [-3.781, -1.264, -5.263], [-1.263, -1.259, -5.423], [-3.779, -3.78, -5.262], [-3.775, 1.257, -5.258], [-6.298, -1.26, -5.429], [-3.774, 3.779, -5.259], [-1.258, -2.522, -4.497], [-3.776, -5.035, -4.404], [-3.776, -0.006, -4.406], [-6.297, -2.518, -4.496], [-1.26, 0.003, -4.497], [-3.775, -2.522, -4.405], [-3.776, 2.518, -4.406], [-6.294, 0.001, -4.5], [-2.518, -5.036, -3.561], [-2.518, -2.518, -3.561], [-2.518, 0.0, -3.561], [-5.036, -2.518, -3.561], [-5.036, 0.0, -3.561], [-5.036, 2.518, -3.561], [-2.518, -7.553, -3.561], [-5.036, -5.036, -3.561], [-2.518, -3.777, -2.67], [-2.518, -1.259, -2.67], [-2.518, 1.259, -2.67], [-5.036, -1.259, -2.67], [-5.036, 1.259, -2.67], [-5.036, 3.777, -2.67], [-2.518, -6.294, -2.67], [-5.036, -3.777, -2.67], [-6.294, -1.259, -1.78], [-6.294, 1.259, -1.78], [-1.259, -1.259, -1.78], [-3.777, -3.777, -1.78], [-3.777, -1.259, -1.78], [-3.777, 1.259, -1.78], [-6.294, -3.777, -1.78], [-1.259, 1.259, -1.78], [-6.294, 0.0, -0.89], [-1.259, -2.518, -0.89], [-1.259, 0.0, -0.89], [-3.777, -2.518, -0.89], [-3.777, 0.0, -0.89], [-3.777, 2.518, -0.89], [-6.294, -2.518, -0.89], [-3.777, -5.036, -0.89], [-5.036, -2.518, 0.0], [-5.036, 0.0, 0.0], [-5.036, 2.518, 0.0], [-2.518, -5.036, 0.0], [-2.518, -2.518, 0.0], [-2.518, 0.0, 0.0], [-5.036, -5.036, 0.0], [-2.518, -7.553, 0.0], [-5.036, -1.259, 0.89], [-5.036, 1.259, 0.89], [-5.036, 3.777, 0.89], [-2.518, -3.777, 0.89], [-2.518, -1.259, 0.89], [-2.518, 1.259, 0.89], [-5.036, -3.777, 0.89], [-2.518, -6.294, 0.89], [-3.777, -3.777, 1.78], [-3.777, -1.259, 1.78], [-3.777, 1.259, 1.78], [-6.294, -1.259, 1.78], [-6.294, 1.259, 1.78], [-1.259, -1.259, 1.78], [-1.259, 1.259, 1.78], [-6.294, -3.777, 1.78], [-3.777, -2.518, 2.67], [-3.777, 0.0, 2.67], [-3.777, 2.518, 2.67], [-6.294, 0.0, 2.67], [-1.259, -2.518, 2.67], [-1.259, 0.0, 2.67], [-3.777, -5.036, 2.67], [-6.294, -2.518, 2.67], [-2.518, -5.036, 3.561], [-2.518, -2.518, 3.561], [-2.518, 0.0, 3.561], [-5.036, -2.518, 3.561], [-5.036, 0.0, 3.561], [-5.036, 2.518, 3.561], [-2.518, -7.553, 3.561], [-5.036, -5.036, 3.561], [-5.045, 3.777, 4.449], [-2.51, 1.259, 4.452], [-5.044, 1.258, 4.451], [-2.51, -6.294, 4.449], [-5.042, -1.259, 4.45], [-2.507, -1.259, 4.449], [-5.046, -3.776, 4.449], [-2.513, -3.776, 4.448], [-3.778, -6.294, 5.294], [-3.778, 3.779, 5.294], [-3.774, -1.261, 5.293], [-6.298, 1.258, 5.387], [-3.779, -3.778, 5.291], [-6.294, -1.26, 5.388], [-3.778, 1.257, 5.297], [-1.258, -1.26, 5.39], [-3.779, -2.519, 6.146], [-3.78, -5.034, 6.146], [-6.297, -2.517, 6.317], [-1.259, 0.0, 6.315], [-6.295, -0.0, 6.316], [-3.779, 2.52, 6.147], [-3.776, -0.005, 6.15], [-1.264, -2.519, 6.317], [-2.6, -2.518, 7.13], [-4.957, -5.034, 7.129], [-4.96, -2.517, 7.127], [-2.594, -0.004, 7.131], [-4.959, -0.001, 7.131], [0.075, 0.003, 7.132], [-4.962, 2.517, 7.13], [-2.597, -5.036, 7.126], [-2.964, 1.259, 7.932], [-7.999, -1.257, 7.935], [-4.587, -1.26, 7.936], [-4.592, -3.774, 7.932], [-2.965, -1.26, 7.942], [-4.587, 1.259, 7.936], [-2.97, -3.778, 7.934], [0.44, -1.258, 7.938], [-2.502, 1.263, 9.198], [-5.042, -1.264, 9.204], [-2.508, -6.292, 9.204], [-2.506, -3.788, 9.199], [-2.517, -1.257, 9.213], [-5.052, -3.761, 9.2], [-5.036, 1.248, 9.205], [-5.04, 3.775, 9.21], [-3.943, -3.931, 12.222], [-0.441, -1.068, 12.878], [-4.814, -1.613, 12.833], [-1.531, 1.146, 12.33], [-2.026, -2.922, 13.601], [-1.859, -5.513, 13.649], [-3.445, 2.68, 13.743], [-3.057, -0.184, 13.966], [-0.806, 0.547, 15.206], [-0.092, -3.907, 15.208], [-4.282, -3.145, 15.156], [-2.586, 1.96, 16.195], [-1.661, -1.99, 16.022], [-0.826, -6.414, 16.043], [-0.022, -0.528, 17.481], [-4.418, 0.49, 17.606], [-3.351, -3.819, 17.505], [-3.372, 2.946, 18.402], [-2.828, -1.328, 18.197], [-1.828, -5.571, 18.429], [-1.514, 0.563, 19.34], [-0.163, -3.499, 19.795], [-4.441, -2.732, 19.803], [-2.669, 2.251, 20.851], [-1.88, -1.929, 20.608], [-0.888, -5.942, 20.802], [-7.286, -3.024, -13.678], [-6.078, -10.95, -12.987], [-6.582, -8.251, -12.58], [-8.569, -6.274, -12.882], [-4.736, -6.47, -12.409], [-6.671, -4.921, -11.925], [-4.848, -13.461, -12.014], [-8.157, -10.217, -11.518], [-5.037, -7.567, -8.318], [-7.559, -7.559, -8.314], [-5.042, -10.074, -8.324], [-5.038, -5.046, -8.304], [-7.556, -5.028, -8.318], [-5.048, -12.588, -8.322], [-7.53, -10.061, -8.317], [-2.515, -7.558, -8.315], [-4.59, -7.56, -7.048], [-8.007, -7.55, -7.046], [-4.595, -10.076, -7.057], [-8.006, -5.032, -7.049], [-7.997, -12.582, -7.048], [-4.596, -12.59, -7.056], [-9.62, -10.073, -7.037], [-7.998, -10.068, -7.053], [-7.635, -6.29, -6.24], [-4.956, -13.846, -6.239], [-4.959, -6.304, -6.234], [-4.959, -8.821, -6.24], [-7.632, -8.811, -6.243], [-4.957, -11.333, -6.243], [-7.63, -3.777, -6.238], [-7.628, -11.323, -6.239], [-8.815, -6.291, -5.259], [-3.777, -6.296, -5.256], [-6.298, -8.809, -5.427], [-3.778, -8.814, -5.259], [-6.292, -11.333, -5.427], [-6.299, -6.296, -5.426], [-8.81, -8.81, -5.258], [-6.293, -3.775, -5.427], [-3.776, -10.071, -4.403], [-6.294, -12.588, -4.496], [-6.293, -7.554, -4.495], [-8.813, -10.069, -4.405], [-3.776, -7.556, -4.404], [-6.294, -10.072, -4.502], [-6.295, -5.036, -4.499], [-8.812, -7.549, -4.405], [-5.035, -12.589, -3.561], [-5.035, -10.071, -3.561], [-5.035, -7.553, -3.561], [-7.553, -10.071, -3.561], [-7.553, -7.553, -3.561], [-7.553, -5.036, -3.561], [-5.035, -15.106, -3.561], [-7.553, -12.589, -3.561], [-5.035, -11.33, -2.67], [-5.035, -8.812, -2.67], [-5.035, -6.294, -2.67], [-7.553, -8.812, -2.67], [-7.553, -6.294, -2.67], [-7.553, -3.777, -2.67], [-5.035, -13.848, -2.67], [-7.553, -11.33, -2.67], [-8.812, -8.812, -1.78], [-8.812, -6.294, -1.78], [-3.777, -8.812, -1.78], [-6.294, -11.33, -1.78], [-6.294, -8.812, -1.78], [-6.294, -6.294, -1.78], [-8.812, -11.33, -1.78], [-3.777, -6.294, -1.78], [-8.812, -7.553, -0.89], [-3.777, -10.071, -0.89], [-3.777, -7.553, -0.89], [-6.294, -10.071, -0.89], [-6.294, -7.553, -0.89], [-6.294, -5.036, -0.89], [-8.812, -10.071, -0.89], [-6.294, -12.589, -0.89], [-7.553, -10.071, 0.0], [-7.553, -7.553, 0.0], [-7.553, -5.036, 0.0], [-5.035, -12.589, 0.0], [-5.035, -10.071, 0.0], [-5.035, -7.553, 0.0], [-7.553, -12.589, 0.0], [-5.035, -15.106, 0.0], [-7.553, -8.812, 0.89], [-7.553, -6.294, 0.89], [-7.553, -3.777, 0.89], [-5.035, -11.33, 0.89], [-5.035, -8.812, 0.89], [-5.035, -6.294, 0.89], [-7.553, -11.33, 0.89], [-5.035, -13.848, 0.89], [-6.294, -11.33, 1.78], [-6.294, -8.812, 1.78], [-6.294, -6.294, 1.78], [-8.812, -8.812, 1.78], [-8.812, -6.294, 1.78], [-3.777, -8.812, 1.78], [-3.777, -6.294, 1.78], [-8.812, -11.33, 1.78], [-6.294, -10.071, 2.67], [-6.294, -7.553, 2.67], [-6.294, -5.036, 2.67], [-8.812, -7.553, 2.67], [-3.777, -10.071, 2.67], [-3.777, -7.553, 2.67], [-6.294, -12.589, 2.67], [-8.812, -10.071, 2.67], [-5.035, -12.589, 3.561], [-5.035, -10.071, 3.561], [-5.035, -7.553, 3.561], [-7.553, -10.071, 3.561], [-7.553, -7.553, 3.561], [-7.553, -5.036, 3.561], [-5.035, -15.106, 3.561], [-7.553, -12.589, 3.561], [-7.541, -3.777, 4.449], [-5.045, -6.294, 4.448], [-7.544, -6.294, 4.451], [-5.042, -13.848, 4.451], [-7.544, -8.812, 4.449], [-5.044, -8.812, 4.45], [-7.546, -11.33, 4.45], [-5.044, -11.33, 4.449], [-6.293, -13.846, 5.39], [-6.294, -3.777, 5.391], [-6.294, -8.813, 5.39], [-8.812, -6.294, 5.294], [-6.294, -11.329, 5.388], [-8.809, -8.812, 5.294], [-6.293, -6.293, 5.39], [-3.775, -8.809, 5.29], [-6.3, -10.072, 6.315], [-6.296, -12.587, 6.316], [-8.815, -10.07, 6.15], [-3.775, -7.552, 6.148], [-8.813, -7.553, 6.148], [-6.293, -5.035, 6.317], [-6.294, -7.552, 6.316], [-3.777, -10.068, 6.146], [-4.961, -10.069, 7.125], [-7.633, -12.586, 7.127], [-7.633, -10.075, 7.13], [-4.957, -7.547, 7.13], [-7.631, -7.555, 7.13], [-2.596, -7.554, 7.132], [-7.631, -5.034, 7.13], [-4.96, -12.589, 7.128], [-4.588, -6.29, 7.94], [-9.627, -8.81, 7.94], [-8.005, -8.815, 7.934], [-8.012, -11.331, 7.931], [-4.589, -8.81, 7.932], [-8.004, -6.294, 7.935], [-4.591, -11.328, 7.931], [-2.966, -8.812, 7.939], [-5.06, -6.287, 9.204], [-7.545, -8.821, 9.199], [-5.05, -13.847, 9.207], [-5.04, -11.329, 9.202], [-5.039, -8.815, 9.202], [-7.572, -11.333, 9.205], [-7.554, -6.296, 9.207], [-7.549, -3.777, 9.207], [-6.458, -11.474, 12.179], [-3.006, -8.674, 12.851], [-7.336, -9.163, 12.818], [-4.041, -6.427, 12.365], [-4.619, -10.452, 13.699], [-4.376, -13.046, 13.624], [-5.973, -4.839, 13.755], [-5.59, -7.748, 13.984], [-3.344, -7.015, 15.232], [-2.594, -11.471, 15.204], [-6.832, -10.69, 15.175], [-5.098, -5.577, 16.198], [-4.138, -9.617, 16.139], [-3.344, -13.95, 16.046], [-2.509, -8.032, 17.497], [-6.938, -7.037, 17.612], [-5.9, -11.377, 17.507], [-5.836, -4.548, 18.394], [-5.348, -8.849, 18.275], [-4.412, -13.17, 18.384], [-3.954, -6.96, 19.41], [-2.575, -10.967, 19.793], [-6.924, -10.361, 19.797], [-5.176, -5.255, 20.858], [-4.324, -9.469, 20.627], [-3.313, -13.406, 20.681]]}}], "notes_on_the_results": {"notes": ["the relaxation of cell 1 stopped before it had settled, so those values aren't a fully relaxed interface's"]}, "run_times": ["structure search with the learned potential PET-MAD (194 atoms): 1,174 s on 16 vCPUs (AMD EPYC).", "r²SCAN relaxation in our DFT code (194 atoms): 658 s on 16 vCPUs (Intel Xeon).", "relaxation with the learned potential PET-MAD (388 atoms): 128 s on 16 vCPUs (Intel Xeon).", "r²SCAN relaxation in our DFT code (388 atoms): 3,282 s on 16 vCPUs (Intel Xeon).", "r²SCAN single point in our DFT code (388 atoms): 882 s on 16 vCPUs (Intel Xeon)."]}